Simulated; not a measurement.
{"formula": "BaGeB2S6", "space_group": "P1", "property": "second-order optical susceptibility", "method": {"name": "r²SCAN perturbation theory to third order, for the electrons at low frequency with the ions held", "program": "The DFT code, with our own scripts for the figures over directions", "known_error": "In our tests on 17 crystals with gaps over 1.5 eV in r²SCAN, a main entry was typically 15% from the one measured with infrared light and at worst 3 times it, in NaNO₂, and small entries were far rougher."}, "notes": ["The response has local fields but no excitons, and keeps r²SCAN's own gap, which is about 3.0 eV on its k-mesh, though a mesh can miss the band edges.", "d is half of χ⁽²⁾, in Voigt's notation with x along a and y in the plane of a and b. Symmetry, and Kleinman's at low frequency, gives the entries that aren't listed, and all change sign in the inverted crystal.", "A powder's d is Kurtz and Perry's root mean square over orientations, which ignores phase matching. The largest d is a size, without its sign.", "Miller's ratio is the powder's d over the cube of the mean linear susceptibility.", "The remaining notes are on the crystal's structure and ground state.", "The gap in r²SCAN is typically 20 to 30% too narrow, by our tests."], "values": {"powder_d_pm_per_V": 16.7, "largest_d_with_pump_and_harmonic_polarised_alike_pm_per_V": 26.0, "light_polarised_for_that_d": "at θ = 87° from z and φ = −97° from x", "d_pm_per_V": {"d22": 25.0, "d13": -16.2, "d11": 13.8, "d16": -10.4, "d23": -7.19, "d31": 5.06, "d12": 5.05, "d14": -3.25, "d32": -1.34, "d33": 0.6}, "refractive_indices_for_light_polarised": {"at θ = 67° from z and φ = 167° from x": 2.344, "at θ = 81° from z and φ = −99° from x": 2.371, "at θ = 25° from z and φ = 11° from x": 2.465}, "miller_ratio_pm_per_V": 0.158}, "structure": {"cell": {"a": 5.808, "b": 5.972, "c": 6.098, "alpha": 103.01, "beta": 98.23, "gamma": 100.74}, "sites": [["Ba", "1a", 0, 0, 0], ["Ge", "1a", 0.5357, 0.7843, 0.3986], ["B", "1a", 0.3787, 0.5214, 0.799], ["B", "1a", 0.8047, 0.3826, 0.5618], ["S", "1a", 0.108, 0.2837, 0.5994], ["S", "1a", 0.2628, 0.562, 0.0903], ["S", "1a", 0.4233, 0.8278, 0.7372], ["S", "1a", 0.6011, 0.1292, 0.3068], ["S", "1a", 0.6758, 0.4229, 0.8352], ["S", "1a", 0.8702, 0.6635, 0.451]], "relaxed_in": "r²SCAN", "starting_structure": "a guess, made by putting other elements into another crystal's structure, and relaxing or resizing it with learned potentials"}, "ground_state": {"method": "r²SCAN", "program": "dft", "energy_above_hull_meV_per_atom": 0, "magnetic_order": "none"}, "run_times": {"this_property": ["r²SCAN DFPT Raman tensors and χ⁽²⁾ with their ground state (10 atoms, 3×3×3 k-mesh, 5×5×5 k-mesh for the density and further k-points of its own for the field's response): 8.1 min on 16 vCPUs (Intel Xeon)."]}}